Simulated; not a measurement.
{"formula": "Cu2SiS3", "space_group": "Cc", "property": "electronic permittivity and Born charges", "method": {"name": "HSE06 perturbation theory, with the ions held, on the structure from r²SCAN", "program": "dft", "known_error": "In our tests of HSE06 on 19 crystals without moments, the electronic permittivity was typically 2% from the measured one, and at worst 35% too low."}, "notes": ["The indices and the reflectance, at normal incidence, hold well below the gap and above the vibrations, and the polarisability is by Clausius and Mossotti's relation. A single permittivity is a mean over directions, and the single index and the reflectance follow from the mean electronic permittivity. The principal indices are listed lowest first, and the birefringence is their spread.", "Tensors have x along a and y in the plane of a and b, and a Born tensor is that of the atom at its site's listed position, with a row for each direction of the field. An element's sites are numbered in the structure's order.", "The structure's stability wasn't tested in HSE06.", "The remaining notes are on the crystal's structure and ground state.", "A crystal with this formula and space group has been made, but this one began from another, predicted structure, and needn't have the same arrangement of atoms.", "r²SCAN puts Cu's and Ag's filled d levels too high, so such a compound's gap is typically 0.6 to 1.1 eV too narrow, and can close."], "caution": "The crystal's structure or ground state is in some doubt; see the notes after the results.", "structure": {"cell": {"a": 6.308, "b": 11.103, "c": 6.289, "beta": 71.7}, "sites": [["Cu", "4a", -0.0003, 0.0874, -0.0027], ["Cu", "4a", 0, 0.2549, 0.5], ["Si", "4a", 0.0215, 0.4152, 0.9771], ["S", "4a", 0.3716, 0.4158, 0.8803], ["S", "4a", 0.3868, 0.0757, 0.8526], ["S", "4a", 0.3821, 0.2387, 0.3797]], "relaxed_in": "r²SCAN", "starting_structure": "a calculated one from the Open Quantum Materials Database"}, "values": {"electronic_permittivity": 6.69, "refractive_index": 2.59, "principal_refractive_indices": [2.564, 2.585, 2.608], "birefringence": 0.043, "reflectance_below_the_gap": 0.196, "electronic_polarisability_Å3_per_formula_unit": 16.3, "electronic_permittivity_tensor": [[6.59, 0, 0.06], [0, 6.68, 0], [0.06, 0, 6.78]], "born_charges_e": [{"site": "Cu1", "mean": 0.69, "tensor": [[0.56, -0.05, -0.07], [0.09, 0.79, -0.01], [-0.01, 0.02, 0.72]]}, {"site": "Cu2", "mean": 0.7, "tensor": [[0.78, -0.03, -0.01], [0.07, 0.61, -0.02], [-0.01, 0.14, 0.71]]}, {"site": "Si", "mean": 3.09, "tensor": [[3.14, 0.11, 0.18], [0.01, 3.0, 0.32], [0.19, -0.1, 3.12]]}, {"site": "S1", "mean": -1.44, "tensor": [[-2.05, 0.01, 0.33], [0.04, -1.09, -0.01], [0.35, 0.02, -1.17]]}, {"site": "S2", "mean": -1.61, "tensor": [[-1.03, 0.47, -0.25], [0.42, -1.53, 0.64], [-0.31, 0.63, -2.27]]}, {"site": "S3", "mean": -1.43, "tensor": [[-1.4, 0.47, -0.19], [0.43, -1.78, 0.33], [-0.21, 0.17, -1.11]]}]}, "ground_state": {"method": "r²SCAN", "program": "dft", "energy_above_hull_meV_per_atom": 6, "magnetic_order": "none"}, "notes_on_the_results": {"notes": ["The remaining notes are on the crystal's structure and ground state.", "The crystal's relaxation moved far from the starting structure."]}, "run_times": {"this_property": ["HSE06 single point (12 atoms, 3×3×3 k-mesh): 23 s on 16 vCPUs (Intel Xeon).", "HSE06 DFPT permittivity and Born charges with their ground state (12 atoms, 3×3×3 k-mesh, 4×4×4 k-mesh for the field's response in a reduced basis, 384-point k-mesh for the sum of the electric susceptibility, 2×2×2 k-mesh for the exact exchange in that response): 17 min on 32 vCPUs (Intel Xeon).", "Together these used 9.0 vCPU-hours."]}}